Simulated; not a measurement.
{"formula": "GaP", "space_group": "P6_3mc", "property": "point defect", "of": {"defect": "Si on Ga's site"}, "method": {"name": "r²SCAN supercell at one k-point, searched from several starting structures in PBEsol, corrected for its size, and set against HSE06's band edges", "program": "VASP 6.6.1, with our DFT code for the band edges and the permittivity, and pydefect 0.10.1 for the correction", "known_error": "Twenty donors' levels were 0.15 eV from measured ones on average, but the seven deeper than 0.1 eV were 0.4 off and the worst 1.4; formation energies were 0.5 eV off for Schottky and Frenkel pairs, nearly all in halides, and a like calculation of neutral oxygen vacancies was 0.8 eV off."}, "notes": ["Charges from +1 to −1 were calculated, in a supercell of 48 atoms whose images lie 10.0 Å apart. There, at one mean-value k-point, away from Γ, VASP relaxed ten defect structures with PBEsol, and then, with r²SCAN, the best at each charge that the defect held. A relaxation stops, often at its first step in the second functional, once it is predicted to gain under 4 meV more in the first or 8 meV in the second, and that gain is counted. One that runs out of steps may have up to 50 meV left. The size correction (after Kumagai and Oba) uses a static permittivity of 10.9 to 11.6 by axis.", "The remaining notes are on the crystal's structure and ground state.", "The gap in r²SCAN is typically 20 to 30% too narrow, by our tests."], "caution": "Some of these results are doubtful; see the notes after them.", "structure": {"cell": {"a": 3.844, "c": 6.334}, "sites": [["Ga", "2b", "1/3", "2/3", 0], ["P", "2b", "1/3", "2/3", 0.3739]], "relaxed_in": "r²SCAN", "starting_structure": "a calculated one from the Open Quantum Materials Database"}, "values": {"host_band_gap_eV": 2.17, "stable_charges": [1, -1], "further_charges_may_be_stable": true, "transition_levels": [{"charges": "+1/-1", "above_valence_band_eV": 2.1, "below_conduction_band_eV": 0.07}], "formation_energy_with_fermi_level_at_valence_band_top_eV": {"+1": -0.74, "-1": 3.46}, "formation_energy_with_fermi_level_in_mid_gap_eV": 0.34, "growth_for_these_energies": {"favours_the_defect": "most", "chemical_potentials_from_elements_at_0_K_eV": {"Si": -0.25, "Ga": -0.92}, "in_equilibrium_with": ["solid SiP from the Materials Project"]}}, "ground_state": {"method": "r²SCAN", "program": "our DFT code", "energy_above_hull_meV_per_atom": 10, "magnetic_order": "none"}, "notes_on_the_results": {"notes": ["Aligned by the mean electrostatic potential, HSE06's valence-band top lies 0.24 eV below r²SCAN's, and its conduction-band bottom 0.19 eV above r²SCAN's, whose gap is 1.73 eV with the supercell's settings. Unless it is said below, a deep level stays put while those edges move, so its depth changes by that edge's shift.", "The level (+1/−1) takes more than one electron at once, but there the charge 0 lies 0.04 eV higher by a hydrogen-like estimate, so near that a negative U isn't shown.", "At a charge of +1, it has 4 P at 2.28 Å, where Ga had 4 P at 2.36 Å. At a charge of −1, it has 3 P at 2.26 to 2.31 Å, where Ga had 4 P at 2.36 Å (of which 1 P is now 3.54 Å away), and lies 1.3 Å off the site.", "With the Fermi level less than 0.74 eV above the valence-band top its energy is below zero, so it would form until it had pushed the Fermi level back.", "The level (+1/−1) lies so near the conduction-band bottom that the charge −1 may not be stable. Only the nearest neighbours are listed, so longer bonds may be left out.", "The remaining notes are on the crystal's structure and ground state.", "The crystal lies 10 meV per atom above another structure of this formula, a measured one (COD 9008846) in space group F-43m."]}, "run_times": {"this_property": ["Our DFT code, r²SCAN single point (4 atoms, 144 k-points): 5 s on 4 vCPUs (Intel Xeon Platinum 8375C).", "Our DFT code, HSE06 single point with band energies (4 atoms, 144 k-points, bands at 2 k-points): 13 s on 16 vCPUs (AMD EPYC).", "Our DFT code, r²SCAN single point with band energies (4 atoms, 320 k-points, bands at 4 k-points): 5 s on 4 vCPUs (AMD EPYC).", "Our DFT code, r²SCAN DFPT Γ-point phonons, permittivity and Born charges with their ground state (4 atoms, 245 k-points, 600-point k-mesh for the density and further k-points of its own for the field's response): 34 s on 4 vCPUs (AMD EPYC).", "pydefect, finite-size charge corrections, 9 runs: 2 to 3 s each on 4 vCPUs (AMD EPYC), summing to 22 s.", "Its runs, timed or not, include those on the perfect crystal, and any on an element, but not those behind its hull of competing phases."]}}